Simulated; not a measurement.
{"formula": "HfZrCoNi", "space_group": "Amm2", "property": "magnetic ground state among collinear orders", "method": {"name": "r²SCAN", "program": "dft", "known_error": "On metals of V to Ni other than oxides and halides in our tests, it told rightly whether a magnet has a net moment or is an antiferromagnet in 82 of 96, made strong magnets' net moments 14% too large on average, and gave moments to 13 of 22 that have no magnetic order. Its competing phases and elements may have used any of our builds. Put on one zero, their energies agreed within 0.13 meV per atom in nine of ten, but about one magnetic run in fifty ended in another state."}, "notes": ["The moments are spins alone, and a site's is that within a sphere whose radius is about 0.4 of its atom's shortest bond.", "The values with spin–orbit coupling rest on a further run, with no atom moved and the spins started along c. All the others leave it out.", "r²SCAN puts the magnetic metals Cr, Fe and Co too low in energy beside many of their compounds, so one that has been made can seem unstable, most of all where that element is among its competing phases.", "Plain r²SCAN's moments in the antiferromagnetic metals that we tested were about right where the measured ones are large, but 1 to 2 μB too high where those are about 2 μB or less. Plain r²SCAN also gives moments, small or large, to many metals that have no magnetic order."], "caution": "Some of these results are doubtful; see the notes after them.", "structure": {"cell": {"a": 4.116, "b": 3.203, "c": 9.774}, "sites": [["Hf", "2a", 0, 0, 0], ["Zr", "2b", 0.5, 0, 0.2794], ["Co", "2a", 0, 0, 0.7248], ["Ni", "2b", 0.5, 0, 0.5552]], "relaxed_in": "r²SCAN", "starting_structure": "a calculated one from the Alexandria database"}, "values": {"magnetic_order": "antiferromagnetic", "kind_of_order_is_decided_in_this_method": true, "net_moment_μB_per_formula_unit": 0.0, "site_moments_μB": {"Zr": [0.13, -0.13, 0.0], "Co": [0.81, -0.81], "Ni": [0.03, -0.03, 0.0]}, "with_spin_orbit": {"sizes_of_spin_moments_μB": {"Co": 0.8}}, "without_it_on_the_same_k_points": {"sizes_of_spin_moments_μB": {"Co": 0.81}}, "list_of_orders": [{"order": "the ground state's order (spins opposed in half of the Co–Co pairs at 4.09 Å, all at 5.16 Å and half at 5.20 Å)", "energy_meV_per_magnetic_atom": -7.1}, {"order": "spins opposed in all of the Co–Co pairs at 4.09 Å, half at 5.16 Å and all at 5.20 Å", "energy_meV_per_magnetic_atom": -5.5}, {"order": "spins opposed in all of the Co–Co pairs at 4.09 Å, all at 5.16 Å and all at 5.20 Å", "energy_meV_per_magnetic_atom": -3.6}, {"order": "spins opposed in none of the Co–Co pairs at 4.09 Å, all at 5.16 Å and none at 5.20 Å", "energy_meV_per_magnetic_atom": -2.6}, {"order": "parallel spins", "energy_meV_per_magnetic_atom": 0}]}, "ground_state": {"method": "r²SCAN", "program": "dft", "energy_above_hull_meV_per_atom": 70}, "notes_on_the_results": {"notes": ["By their coarse meshes of k-points, the list's energies can be several meV off.", "Spins are parallel out to 3.20 Å, and opposed in half of the Co–Co pairs at 4.12 Å and in all at 5.14 Å.", "This is the lowest state found from 13 collinear starts. The list's distances and energies, per Co, are from rougher runs with fewer k-points, on the structure relaxed from parallel spins. With the two compared states relaxed and with the full k-points, this state lies 7.4 meV per Co below parallel spins. The list leaves out further states, from −1.9 up."]}}